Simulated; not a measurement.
{"formula": "Ca3ScHf2As6", "space_group": "C2/m", "property": "optical response and colour of a metal", "method": {"name": "r²SCAN", "program": "dft", "known_error": "In our tests on 21 metals, its reflectance near 633 nm missed the measured one by 4 percentage points in the median, but by 19 to 28 in copper, TiN and AuAl₂, and in an earlier test by 38 in VN."}, "notes": ["The spectrum is that of independent particles, without local fields or spin–orbit coupling. The free electrons' damping isn't calculated, but taken as 0.1 eV. The transitions between bands are smeared by 0.1 eV, and their lifetimes, which would smooth peaks and dips, are left out.", "A reflectance is a flat surface's at normal incidence, and the colour is that of its mirror reflection in daylight. They and ε are means over polarisations. The film is free-standing and has that mean ε, and the sunlight is AM1.5G. The sphere is far smaller than the wavelength, and a value for a range is a mean over photon energy. The dip is the lowest clear local minimum from 390 to 750 nm, and its place is only rough.", "The lowest plasmon is taken as the first energy at which ε₁ rises through zero with an ε₂ under 2, or under 5 if that zero is sharp. The strongest peak of energy loss can lie far higher. Over 8 eV ε₁ often grazes zero, so the plasmon can be many eV wide, and another zero could have counted. Its energy hasn't been tested against measurement."], "structure": {"cell": {"a": 6.841, "b": 11.868, "c": 7.155, "beta": 108.63}, "sites": [["Ca", "2a", 0, 0, 0], ["Ca", "4g", 0, 0.3345, 0], ["Sc", "2d", 0, 0.5, 0.5], ["Hf", "4h", 0, 0.167, 0.5], ["As", "4i", 0.2373, 0, 0.7231], ["As", "8j", 0.2431, 0.3315, 0.7235]], "relaxed_in": "r²SCAN", "starting_structure": "a calculated one from the Alexandria database"}, "values": {"unscreened_plasma_energy_of_free_electrons_eV": 2.73, "least_unscreened_plasma_energy_over_polarisations_eV": 2.11, "polarisation_of_plasmon_and_onset": "in the direction in which the crystal conducts best", "lowest_plasmon_eV": 16.56, "interband_onset_eV": null, "reflectance_percent": {"450 nm": 29, "550 nm": 42, "633 nm": 41, "650 nm": 40}, "permittivity_at_633_nm": {"ε1": 6.2, "ε2": 13}, "dip_in_reflectance": {"wavelength_nm": 410, "reflectance_percent": 26}, "interband_ε2": {"0.5 eV": 15, "0.75 eV": 11, "1 eV": 5.8, "1.25 eV": 9.0, "1.5 eV": 14, "2 eV": 13, "3 eV": 5.7, "5 eV": 11}, "colour_CIELAB": {"L*": 70, "a*": -6, "b*": 14, "C*": 15}, "sunlight_absorbed_by_an_opaque_piece_percent": 61, "daylight_through_a_10_nm_film_percent": 36, "width_of_hyperbolic_range_eV": 0.0, "absorption_of_a_small_sphere_in_water_um2_per_um3": {"400 to 700 nm": 18, "700 to 1350 nm": 5.7}, "mean_interband_ε2_from_800_to_2500_nm": 11}, "ground_state": {"method": "r²SCAN", "program": "dft", "energy_above_hull_meV_per_atom": 15, "magnetic_order": "none"}, "notes_on_the_results": {"notes": ["The free electrons' plasma energy is 2.73 eV (3.0 along a, 3.0 along b and 2.1 perpendicular to the ab plane). The plasmon is given for light polarised in the direction in which the crystal conducts best. That polarisation's ε₁ first rises through zero at 0.91 eV, but with an ε₂ of 9.7 that is too damped to count as a plasmon. The lowest zero that is sharp, or has little loss, is the plasmon at 16.56 eV.", "Up to 8 eV, the mean ε₂ of the transitions between bands has local peaks of 15 at 0.6 eV, 14 at 1.5 eV and 11 at 5.0 eV. For light polarised in the direction in which the crystal conducts best, the ε₂ of the transitions between bands is already over 1 at 0.3 eV, the lowest energy that is looked at, so no onset is given. A clear window, in which it stays under 1 just above the plasmon, is looked for only where the plasmon lies under 5 eV.", "At 633 nm, depending on the polarisation, the reflectance runs from 35 to 44%, a contrast of 9 points.", "Between 0.5 and 5 eV, a small sphere of it in water absorbs with its most prominent peak at 2.63 eV, where its cross-section for each volume is 27 μm² per μm³ and ε is −0.32 + 6.6i for the polarisation that absorbs most. By 5 eV that cross-section has risen further, to 39. The sphere's plasmon needs ε₁ near −3.5 and a small ε₂.", "From 0.45 eV to 0.91 eV, ε₁ is negative for one polarisation and positive for another, and that is the widest of several such stretches. But to count as hyperbolic it has to be larger in size than ε₂ in both, and no such range is 0.05 eV wide. Within that stretch it comes nearest at 0.72 eV, where ε is −5.5 + 16i along b and 3.0 + 8.9i perpendicular to the ab plane."]}, "run_times": {"this_property": ["r²SCAN single point with independent-particle optics (12 atoms, 240 k-points, 120-point k-mesh for the optics, 200 bands, k·p interpolation between the k-points): 94 s on 16 vCPUs (AMD EPYC)."]}}